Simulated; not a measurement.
{"film": "amorphous In–Ga–Zn oxide (In:Ga:Zn = 1:4:1)", "defect": "one added H", "method": "Plane-wave PAW DFT in VASP 6.6.1, with the potentials In_d, Ga_d_GW, Zn, O and H, at 450 eV, in a periodic amorphous cell of about 72 metal atoms, made self-consistent at the one k-point (¼, ¼, ¼). Each run begins with a rough one in PBEsol, which in a charged cell gives a BRMIX warning, as it starts from neutral atoms. Every run is a single point at a structure that r²SCAN relaxed in our DFT code, in a cell that a learned potential had quenched. A defect's structure is a minimum from a search about one site. It needn't be the lowest there, nor its charge the stable one. The cell has one defect for about 100 O, and a uniform background cancels any charge. Its O are matched to the perfect film's by the least movement, which also names any vacant site, and a distance from the defect is from the nearest of that site and its H. r²SCAN and LAK are meta-GGAs, and HSE06 is a screened hybrid. A shift is a core electron's binding energy, as XPS sees it, less its element's mean in the perfect cell. An initial-state shift has no hole, and is that of the depth of r²SCAN's 1s level, for the metals too. A shift with the hole comes from the cost in total energy of taking an electron from one atom's O 1s, In 3d, Ga 2p or Zn 2p shell and out of the cell, while the valence electrons relax, without spin, and the atoms and the other core electrons are held. That cost less the 1s level's depth is set against its mean over eight O, or two atoms of that metal, drawn at random from the perfect cell, and the difference is added to the initial-state shift. A defect's cell is aligned with the perfect one on the levels of the half of the atoms that lie furthest from the defect. The atoms described are any hydroxyl's O, the nearest metal to any H on metal and, where electrons are trapped, the nearby metal or pair of metals whose spheres gain most s electrons in r²SCAN. Beside an H, those must also match the metals that hold the electrons in our DFT code. If that leaves no O or no metal, the most changed one is added, which is that within 4 Å whose 1s level the defect moves most, up or down. In, Ga and Zn count as bonded to O within 2.65, 2.35 and 2.5 Å, and to H within 2.45, 2.2 and 2.25, and H to O within 1.3.", "film's_making": "The film is modelled by 8 cubic, periodic and stoichiometric cells of 174 atoms, with no surface and no hydrogen of their own. A learned potential cooled each from a melt, at 10 K/ps from 1,900 to 700 K, at no pressure. r²SCAN relaxed the cells to zero pressure, though a cube keeps a shear stress of about 1 GPa, and aged them: it put a vacancy (neutral, and +2) or a proton at each O, or a hydride beside each metal atom, relaxed, undid that and relaxed again, and kept any form that was over 0.04 eV lower with no O–O or metal–metal bond. A wider search can still find lower ones. A sputtered or ALD film isn't made so, and its structure may differ.", "known_errors": "An initial-state shift can have the wrong sign beside a defect: in our first 450 or so defects, r²SCAN's hole added 0.4 to 1.0 eV at a hydroxyl, and took 0.3 to 1.0 eV from a metal with trapped electrons, 0.2 ± 0.1 from a hydride's metal and 0.1 ± 0.2 from an O beside a vacancy. Beside a charged defect that was alone, with no free carriers, the shifts would be roughly 0.2 eV higher for each positive charge and lower for each negative one, which can be 100% of them, and that isn't added. The few drawn atoms leave the zero of the shifts with a hole unsure by about 0.04 eV, or 8% of a shift of 0.5 eV. In five defects' cells, a cutoff of 600 eV or four k-points moved r²SCAN's shifts by at most 0.01 eV, or 2% of their mean size. Between gases, such shifts were within about 5% of those of PySCF with all electrons, though each metal had only two or three gases. No larger cell was tried, and no second code has repeated a film.", "lab_check": "Against hydroxyls' measured O 1s shifts in eight crystalline hydroxides and oxyhydroxides, r²SCAN's were 14% (0.16 eV) off on average, mostly too small, which passes our bar of 25%. LAK's and HSE06's were 12% off. In amorphous InGaZnO₄, ZnGa₂O₄ and ZnAl₂O₄, seven separations of O 1s from a metal's line, less the same in that metal's own oxide, were 92% (0.23 eV) off in r²SCAN, which misses that bar, though the sources themselves scatter by 0.1 to 0.3 eV. The shifts of metal–metal bonds in GaSe and InSe had the right sign and were 33% too small, but are too few for a test. No shift at a vacancy or a hydride was checked.", "series": "XPS shifts: added H atoms in amorphous In–Ga–Zn oxide (In:Ga:Zn = 1:4:1)", "cell": {"name": "cell 1, site 95", "atoms_with_no_defect": "In12 Ga48 Zn12 O102", "side_Å": 12.91, "film's_density_g/cm³": 5.53}, "charge": "+1", "hydrogen_is": "a hydroxyl", "atoms_within_4_Å_of_the_defect_or_described_below,_by_their_numbers_in_this_cell,_xyz_in_Å": "H 174: 0.00 0.00 0.00; O 123: 0.21 -0.82 0.51; O 167: -0.23 1.42 -0.76; Ga 12: 1.94 -0.54 1.34; O 120: 1.77 1.38 1.12; Ga 14: -1.57 2.00 0.42; In 9: -1.32 -2.24 0.35; Ga 27: 1.37 2.37 -0.43; Ga 44: -0.54 1.04 -2.61; O 73: -2.79 0.62 0.46; O 95: 0.82 -0.15 -2.85; Ga 18: 2.37 -0.13 -1.79; O 119: -0.83 2.07 2.06; O 88: 2.88 -0.96 -0.24; O 155: -1.29 -2.47 -1.80; O 150: 2.49 1.76 -1.77; Zn 64: -3.35 0.33 -1.38; O 147: 1.75 -1.96 2.52; O 89: -2.16 0.30 -2.92; O 130: -1.35 -2.39 2.45; Ga 23: 0.93 2.27 2.76", "about_this_form": ["The film doesn't go back once this defect is undone, so its changes include a lasting rearrangement."], "atoms": [{"line": "O 1s of atom 123", "is": "a hydroxyl's O", "neighbours_(and_how_many_O_each_metal_has)": "Ga at 1.94 Å (5 O), In at 2.09 Å (5 O); H at 0.987 Å", "from_the_defect_Å": 0.99, "in_the_perfect_film": "Ga at 1.96 Å (5 O), Ga at 1.96 Å (5 O), In at 2.22 Å (5 O)", "moved_from_there_Å": 1.07, "initial-state_shift_in_r²SCAN_eV": 0.29, "of_which_the_change_from_the_perfect_film_eV": 0.37, "shift_with_the_hole_eV": {"r²SCAN": 0.83, "LAK": 0.95, "HSE06": 0.84}}, {"line": "Ga 2p of atom 18", "is": "the most changed metal within 4 Å", "neighbours": "O at 1.79, 1.83, 1.88 and 1.90 Å; nearest metal Ga at 2.91 Å", "from_the_defect_Å": 2.97, "in_the_perfect_film": "O at 1.84, 1.94, 1.96, 1.98 and 2.04 Å; nearest metal Ga at 2.88 Å", "moved_from_there_Å": 0.58, "initial-state_shift_in_r²SCAN_eV": 0.42, "of_which_the_change_from_the_perfect_film_eV": 0.31, "shift_with_the_hole_eV": {"r²SCAN": 0.45, "LAK": 0.44, "HSE06": 0.48}}], "other_atoms_within_4_Å": {"columns": "the atom (and its neighbours), its distance from the defect in Å, its initial-state shift in r²SCAN, and the change in that from the perfect film, in eV", "rows": ["O 167 (Ga3) 1.62 0.53 0.30", "Ga 12 (5 O) 2.42 0.13 -0.08", "O 120 (Ga4) 2.50 0.38 -0.16", "Ga 14 (4 O) 2.58 0.02 0.13", "In 9 (5 O) 2.62 0.04 -0.25", "Ga 27 (4 O) 2.77 0.66 0.15", "Ga 44 (4 O) 2.86 -0.29 -0.01", "O 73 (Ga2Zn) 2.90 0.31 0.03", "O 95 (Ga3) 2.97 0.19 0.37", "O 119 (Ga2Zn) 3.03 -0.32 -0.05", "O 88 (Ga3, was InGa3) 3.04 0.55 0.44", "O 155 (InGaZn) 3.32 -0.20 0.01", "O 150 (Ga3) 3.53 0.85 0.34", "Zn 64 (4 O) 3.64 -0.17 0.09", "O 147 (InGa2) 3.64 -0.07 -0.23", "O 89 (InGaZn) 3.64 -0.40 0.06", "O 130 (In2Ga) 3.68 -0.47 -0.42", "Ga 23 (5 O) 3.69 0.01 0.06"]}, "initial-state_shifts_in_r²SCAN_of_the_cell's_101_O_other_than_a_hydroxyl's": {"mean_change_from_the_perfect_film_of_the_11_within_4_Å_eV": 0.06, "greatest_eV": {"here": 1.28, "at_the_same_sites_in_the_perfect_film": 1.32}, "number_over_+0.8_eV": {"here": 3, "at_the_same_sites_in_the_perfect_film": 2}}, "rough_addition_to_the_shifts_beside_the_defect_if_it_were_alone,_with_no_background_or_free_carriers,_as_a_point_charge_in_the_film's_calculated_static_permittivity_eV": 0.22, "mean_seconds_for_one_hole_on_16_vCPUs,_with_the_last_two_starting_from_r²SCAN's_orbitals": {"the start in PBEsol": 330, "r²SCAN": 560, "LAK": 574, "HSE06": 2926}, "run_times": ["r²SCAN ground state, with core levels and field gradients, in VASP, 2 runs (174 to 175 atoms): 453 to 701 s each on 16 vCPUs (AMD EPYC, Intel Xeon).", "single points with a core hole in r²SCAN, then LAK, then HSE06, in VASP, 2 runs (175 atoms): 4,322 to 4,465 s each on 16 vCPUs (AMD EPYC).", "LAK ground state, with core levels and field gradients, in VASP (175 atoms): 515 s on 16 vCPUs (AMD EPYC).", "HSE06 ground state, with core levels and field gradients, in VASP (175 atoms): 3,439 s on 16 vCPUs (AMD EPYC)."]}